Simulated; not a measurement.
{"formula": "HfZrNi2Cu2Al2", "space_group": "P-4m2", "property": "orbital make-up of the electronic states", "method": {"name": "r²SCAN, with Löwdin's projections of the states", "program": "our DFT code", "known_error": "In our tests on 61 crystals, our DFT code and VASP agreed within 0.05 eV on a centre and 1 point on a share nine times in ten, but another choice of orbitals often changes a share by 10 to 60% of itself, and typically moves a centre by 0.1 eV, or by 0.3 for an early metal's d and 0.7 for a metal's p."}, "notes": ["Our DFT code projects the states on free atoms' orbitals, made orthogonal by Löwdin's method, and our own script averages over energy, so counts and shares are approximate.", "A shell's centre is the mean energy of the middle 80% of its filled states, over all its element's atoms, and its marks are the means around their 10% and 90% points. Its count includes its share of the bonds, so a formally empty shell has one too.", "Energies are from the Fermi level, and states are counted down to −12 eV, or −17 for Hf 5d, Zr 4d and Al 3p. A shell may have gaps between its marks, so its centre is a mean and needn't be a level. Weight in a distant band can pull a mark far out, and the centre too.", "Densities of states are of both spins, and are converged to about 5%, except beside narrow peaks and in dips. Those at the Fermi level are averaged over about 0.1 eV, so beside a steep edge they take in its tail.", "The rest of the states lies in shells that aren't named, such as most elements' outer s, or in no orbital, as between the atoms. Most metals' empty p shells aren't projected on, so their neighbours' counts and shares take in part of that weight.", "These states are calculated without spin–orbit coupling, which would split Hf 5d."], "values": {"filled_shells": {"Hf 5d": {"electrons_per_atom": 3.4, "centre_eV": -2.78, "lower_mark_eV": -5.6, "upper_mark_eV": -0.4}, "Zr 4d": {"electrons_per_atom": 3.3, "centre_eV": -2.59, "lower_mark_eV": -5.4, "upper_mark_eV": -0.3}, "Ni 3d": {"electrons_per_atom": 8.8, "centre_eV": -2.0, "lower_mark_eV": -3.2, "upper_mark_eV": -0.9}, "Cu 3d": {"electrons_per_atom": 9.7, "centre_eV": -3.63, "lower_mark_eV": -4.4, "upper_mark_eV": -2.3}, "Al 3p": {"electrons_per_atom": 2.7, "centre_eV": -3.17, "lower_mark_eV": -5.9, "upper_mark_eV": -0.6}}, "states_at_the_fermi_level_per_eV_per_atom": 0.39, "mean_states_per_eV_per_atom_in_ranges_from_the_fermi_level": {"−1.5 to 0 eV": 0.67, "−0.3 to 0 eV": 0.63, "0 to 0.3 eV": 0.27, "0 to 1.5 eV": 0.29}, "shares_at_the_fermi_level_percent": {"Ni 3d": 27, "Zr 4d": 21, "Hf 5d": 18, "Al 3p": 16, "Cu 3d": 9, "the rest": 8}, "states_at_the_fermi_level_per_eV_per_atom_of_its_element": {"Hf 5d": 0.56, "Zr 4d": 0.65, "Ni 3d": 0.42, "Cu 3d": 0.14, "Al 3p": 0.25}}, "structure": {"cell": {"a": 4.324, "c": 6.124}, "sites": [["Hf", "1a", 0, 0, 0], ["Zr", "1c", 0.5, 0.5, 0.5], ["Ni", "2g", 0, 0.5, 0.2465], ["Cu", "2g", 0, 0.5, 0.7545], ["Al", "1b", 0.5, 0.5, 0], ["Al", "1d", 0, 0, 0.5]], "relaxed_in": "r²SCAN", "starting_structure": "a calculated one from the Open Quantum Materials Database"}, "ground_state": {"method": "r²SCAN", "program": "our DFT code", "energy_above_hull_meV_per_atom": 18, "magnetic_order": "none"}, "notes_on_the_results": {"notes": ["Within 1.5 eV of the Fermi level the density of states, per eV and atom and averaged over about 0.1 eV, is highest (0.96) at −1.20 eV. It stays above half of that from −1.38 to −0.08 eV. Within 1.5 eV of the Fermi level it is lowest (0.19) at +0.35 eV."]}, "run_times": {"this_property": ["Our DFT code, r²SCAN single point with density of states (8 atoms, 384 k-points, 2,475-point k-mesh for the density of states): 72 s on 4 vCPUs (AMD EPYC)."]}}